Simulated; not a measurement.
{"formula": "Al3CrS6", "space_group": "R3", "property": "infrared spectrum", "method": {"name": "r²SCAN, from the harmonic vibrations at Γ and the Born charges, with those charges from Berry phases, and with the electronic permittivity in HSE06", "program": "dft", "known_error": "In our tests of r²SCAN on 200 measured infrared and Raman lines of 41 crystals, half of the frequencies were within 1.6% and nine in ten within 7%, soft ones worst, but no intensity was compared with a measurement; none of those tests was on a magnet."}, "notes": ["In our tests HSE06's electronic permittivity was 5% below the measured one in MnO, and 7 to 25% below PBEsol+U's in four oxides.", "By symmetry, the optical modes are 9A + 9E, seen in both Raman and infrared spectra.", "Only a few kinds of bond are examined in naming a mode's motion, so it may also stretch others.", "The magnetic order has less symmetry than the atoms, and the modes are averaged over its domains, so any splitting that it causes is left out.", "The lines are at their harmonic, transverse frequencies. Stability away from Γ wasn't calculated. Intensities are areas, averaged over directions and for a mole of the formula as it's written. A relative one has the largest as 100. Brackets give the direction of the field that is absorbed. Only the main shares of the kinetic energy are given.", "The remaining notes are on the crystal's structure and ground state.", "r²SCAN can choose the wrong magnetic order, or give one to a crystal that really has none."], "caution": "The crystal's structure or ground state is in some doubt; see the notes after the results.", "values": {"infrared_active_lines": 18, "strongest_line_cm-1": 343, "its_intensity_km_per_mol": 2830, "total_intensity_km_per_mol": 6284, "highest_polar_longitudinal_frequency_cm-1": 453, "lines": [{"frequency_cm-1": 170, "symmetry": "A (∥ c)", "relative_intensity": 2, "raman_active": true, "kinetic_energy": "Al 55%, S 30%"}, {"frequency_cm-1": 177, "symmetry": "E (⊥ c)", "relative_intensity": 8, "raman_active": true, "kinetic_energy": "Al 66%, S 28%"}, {"frequency_cm-1": 191, "symmetry": "A (∥ c)", "relative_intensity": 0, "raman_active": true, "kinetic_energy": "S 43%, Al 33%, Cr 24%"}, {"frequency_cm-1": 204, "symmetry": "E (⊥ c)", "relative_intensity": 1, "raman_active": true, "kinetic_energy": "S 76%"}, {"frequency_cm-1": 225, "symmetry": "E (⊥ c)", "relative_intensity": 6, "raman_active": true, "kinetic_energy": "S 71%, Al 26%"}, {"frequency_cm-1": 240, "symmetry": "A (∥ c)", "relative_intensity": 30, "raman_active": true, "kinetic_energy": "Al 53%, S 44%"}, {"frequency_cm-1": 249, "symmetry": "E (⊥ c)", "relative_intensity": 2, "raman_active": true, "kinetic_energy": "S 84%"}, {"frequency_cm-1": 278, "symmetry": "E (⊥ c)", "relative_intensity": 0, "raman_active": true, "kinetic_energy": "S 75%, Cr 16%"}, {"frequency_cm-1": 296, "symmetry": "A (∥ c)", "relative_intensity": 0, "raman_active": true, "kinetic_energy": "S 61%, Cr 23%, Al 15%", "motion": "stretches Cr–S"}, {"frequency_cm-1": 303, "symmetry": "A (∥ c)", "relative_intensity": 0, "raman_active": true, "kinetic_energy": "S 96%"}, {"frequency_cm-1": 312, "symmetry": "E (⊥ c)", "relative_intensity": 29, "raman_active": true, "kinetic_energy": "Al 47%, S 35%, Cr 18%"}, {"frequency_cm-1": 314, "symmetry": "A (∥ c)", "relative_intensity": 1, "raman_active": true, "kinetic_energy": "S 75%, Al 24%", "motion": "stretches Al–S"}, {"frequency_cm-1": 343, "symmetry": "E (⊥ c)", "relative_intensity": 100, "raman_active": true, "kinetic_energy": "Al 45%, S 44%", "motion": "stretches Al–S"}, {"frequency_cm-1": 354, "symmetry": "A (∥ c)", "relative_intensity": 27, "raman_active": true, "kinetic_energy": "S 78%, Al 22%", "motion": "stretches Al–S"}, {"frequency_cm-1": 358, "symmetry": "E (⊥ c)", "relative_intensity": 12, "raman_active": true, "kinetic_energy": "S 65%, Al 27%", "motion": "stretches Al–S"}, {"frequency_cm-1": 378, "symmetry": "A (∥ c)", "relative_intensity": 1, "raman_active": true, "kinetic_energy": "S 95%", "motion": "stretches Al–S"}, {"frequency_cm-1": 383, "symmetry": "E (⊥ c)", "relative_intensity": 0, "raman_active": true, "kinetic_energy": "S 63%, Al 36%", "motion": "stretches Al–S"}, {"frequency_cm-1": 415, "symmetry": "A (∥ c)", "relative_intensity": 2, "raman_active": true, "kinetic_energy": "Al 66%, S 18%, Cr 16%", "motion": "stretches Al–S"}]}, "structure": {"cell": {"a": 6.009, "c": 16.947}, "sites": [["Al", "3a", 0, 0, 0], ["Al", "3a", 0, 0, 0.1782], ["Al", "3a", 0, 0, 0.4976], ["Cr", "3a", 0, 0, 0.8225], ["S", "9b", 0.0099, 0.3216, 0.0878], ["S", "9b", 0.0208, 0.6771, 0.5778]], "relaxed_in": "r²SCAN", "starting_structure": "a calculated one from the Alexandria database"}, "ground_state": {"method": "r²SCAN", "program": "dft", "energy_above_hull_meV_per_atom": 38, "magnetic_order": "antiferromagnetic"}, "notes_on_the_results": {"notes": ["The Born charges, as means over directions and each element's atoms, are 3.24 for Al, 2.03 for Cr and −1.96 for S. A line's dipole needn't follow from the mean Born charges, since their principal values run from 1.73 to 5.23 for Al, from 1.20 to 2.45 for Cr and from −2.74 to −1.29 for S.", "The remaining notes are on the crystal's structure and ground state.", "Without a U, the gap in r²SCAN of a compound with moments on an open d shell can be several times too narrow."]}, "run_times": {"this_property": ["r²SCAN finite-difference Γ-point phonons with their ground state (20 atoms, 48 k-points, spin-polarised): 8.6 min on 16 vCPUs (AMD EPYC).", "r²SCAN single point with Berry-phase polarisation, 61 runs (20 atoms, 100 k-points, spin-polarised): 19 to 78 s each on 16 vCPUs, summing to 33 min.", "HSE06 single point (20 atoms, 18 k-points, spin-polarised): 32 s on 16 vCPUs (Intel Xeon).", "HSE06 DFPT permittivity and Born charges with their ground state (20 atoms, 18 k-points, further k-points of its own for the field's response, spin-polarised): 4.3 min on 32 vCPUs (AMD EPYC).", "Together these used 13 vCPU-hours."]}}